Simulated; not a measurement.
{"formula": "TiPtCu", "space_group": "I4mm", "property": "orbital make-up of the electronic states", "method": {"name": "r²SCAN, with Löwdin's projections of the states", "program": "our DFT code", "known_error": "In our tests on 61 crystals, our DFT code and VASP agreed within 0.05 eV on a centre and 1 point on a share nine times in ten, but another choice of orbitals often changes a share by 10 to 60% of itself, and typically moves a centre by 0.1 eV, or by 0.3 for an early metal's d and 0.7 for a metal's p."}, "notes": ["Our DFT code projects the states on free atoms' orbitals, made orthogonal by Löwdin's method, and our own script averages over energy, so counts and shares are approximate.", "A shell's centre is the mean energy of the middle 80% of its filled states, over all its element's atoms, and its marks are the means around their 10% and 90% points. Its count includes its share of the bonds, so a formally empty shell has one too.", "Energies are from the Fermi level, and states are counted down to −12 eV, or −17 for Ti 3d. A shell may have gaps between its marks, so its centre is a mean and needn't be a level. Weight in a distant band can pull a mark far out, and the centre too.", "Densities of states are of both spins, and are converged to about 5%, except beside narrow peaks and in dips. Those at the Fermi level are averaged over about 0.1 eV, so beside a steep edge they take in its tail.", "The rest of the states lies in shells that aren't named, such as most elements' outer s, or in no orbital, as between the atoms. Most metals' empty p shells aren't projected on, so their neighbours' counts and shares take in part of that weight.", "These states are calculated without spin–orbit coupling, which would split Pt 5d."], "values": {"filled_shells": {"Ti 3d": {"electrons_per_atom": 2.9, "centre_eV": -2.62, "lower_mark_eV": -5.4, "upper_mark_eV": -0.5}, "Pt 5d": {"electrons_per_atom": 9.0, "centre_eV": -4.01, "lower_mark_eV": -5.6, "upper_mark_eV": -1.9}, "Cu 3d": {"electrons_per_atom": 9.7, "centre_eV": -3.31, "lower_mark_eV": -4.9, "upper_mark_eV": -2.2}}, "states_at_the_fermi_level_per_eV_per_atom": 0.48, "mean_states_per_eV_per_atom_in_ranges_from_the_fermi_level": {"−1.5 to 0 eV": 0.51, "−0.3 to 0 eV": 0.4, "0 to 0.3 eV": 0.56, "0 to 1.5 eV": 0.92}, "shares_at_the_fermi_level_percent": {"Ti 3d": 60, "Pt 5d": 13, "Cu 3d": 3, "the rest": 24}, "states_at_the_fermi_level_per_eV_per_atom_of_its_element": {"Ti 3d": 0.87, "Pt 5d": 0.18, "Cu 3d": 0.044}}, "structure": {"cell": {"a": 3.267, "c": 8.078}, "sites": [["Ti", "2a", 0, 0, 0], ["Pt", "2a", 0, 0, 0.3402], ["Cu", "2a", 0, 0, 0.6694]], "relaxed_in": "r²SCAN", "starting_structure": "a calculated one, made by putting other elements into a structure from the Materials Project or the Crystallography Open Database and relaxing it with the learned potential PET-OMat"}, "ground_state": {"method": "r²SCAN", "program": "our DFT code", "energy_above_hull_meV_per_atom": 0, "magnetic_order": "none"}, "notes_on_the_results": {"notes": ["Within 1.5 eV of the Fermi level the density of states, per eV and atom and averaged over about 0.1 eV, is highest (1.63) at +1.45 eV. Within 1.5 eV of the Fermi level it is lowest (0.30) at −0.50 eV."]}, "run_times": {"this_property": ["Our DFT code, r²SCAN single point with density of states (3 atoms, 12×12×12 k-mesh, 22×22×22 k-mesh for the density of states): 44 s on 4 vCPUs (AMD EPYC)."]}}